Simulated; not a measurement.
{"property": "hyperfine couplings of a paramagnetic defect, as ESR and ENDOR would see them", "host": "monoclinic HfO₂", "formula": "HfO2", "defect": "Ba on a site of Hf next to N on a site of O", "symbol": "Ba_Hf–N_O", "charge": 2, "spin_S": "1/2", "lies_on": "site 2 of O's 2 kinds (3 Hf at a mean 2.08 Å in the crystal)", "method": "Every coupling is calculated by DFT, and not measured, in the plane-wave PAW program VASP 6.6.1 (a patched build), with the tensors as in Szász, Hornos, Marsman and Gali (Phys. Rev. B 88, 075202). Each is under its method's name: the screened hybrid HSE06; DD-PBE0, an unscreened hybrid with a share of 1/ε∞ = 0.22 of exact exchange (with ε∞ from r²SCAN in our DFT code); the meta-GGA r²SCAN; or the GGA PBEsol. With less exact exchange a trapped carrier tends to spread further. The cell has 144 sites, on r²SCAN's lattice from our DFT code, with the Γ point alone, a cutoff of 400 eV and the PAW files Ba_sv, Hf_sv, N and O. The starting structure and the spin came from an earlier search over sites, shapes and spins, in r²SCAN and HSE06 in our DFT code. HSE06 relaxed it at that spin, aiming at forces under 0.05 eV/Å. Each method was then made self-consistent at that one structure and spin, from HSE06's orbitals. The contact term includes VASP's perturbative term for the core's polarisation at N and O, which VASP finds with a GGA's potential in every method. It leaves out the frozen core's polarisation at Ba and Hf. No quadrupole coupling is given for Hf, as the field gradient there depends too much on the PAW file or on spin–orbit coupling. The calculation is scalar-relativistic, with no spin–orbit coupling, and so has no g shift and no orbital term. It has no vibrations either. Nuclear spins, moments and abundances are from EasySpin's table, after Stone (IAEA INDC(NDS)-0658 and 0650).", "lab_check": "For nuclei other than transition-metal guests' own, the method passed its check against 73 measured couplings of 45 centres: HSE06's median error in a coupling's size was 7%, with 65 within 30%. DD-PBE0's was 7%, r²SCAN's 10% and PBEsol's 19%. HSE06's median error in 16 measured quadrupole couplings' sizes was 8%, and 58 of 71 centres had the point group of their source's model. Signs weren't checked, and many of the measured values were read from abstracts or from others' tables. Another 8 measured centres have no finished calculation.", "known_error": "In tests in HSE06 on a few centres, the largest coupling of the atom with the most spin changed by up to 7% in a cell twice as large (5 centres, in SiC, AlN, Si₃N₄ and HfO₂), by up to 3% with a higher cutoff and finer grids (9 centres), and by under 1% when relaxed further (10). In the first two of those tests, weaker couplings changed by up to 11% and 6%. All of those were at the Γ point. For five more centres in smaller cells of InGaZnO₄, In₂O₃ and ZnO, three of them at a mean-value point, the higher cutoff and finer grids changed none by over 4%. In narrower gaps the spin reaches further, and the errors are larger: for Se⁺ in Si, in PBEsol, 512 sites on a mesh changed the nearest Si's coupling by about 20%, and a weaker one by over a factor of two. Each PAW file was tested on a few small radicals or free ions, against all-electron X2C in PySCF in the same functional, with the coupling's operator by our own code. Each isotope below has VASP's error in a for the worst test with s-like spin, and for the worst with pure p or d spin, whose a comes from polarisation alone, where there was such a test. Those errors are percentages of the all-electron HSE06 value, and a positive one lies on the side away from zero. With p or d spin, much of r²SCAN's and PBEsol's difference from HSE06 in a is this error in the core's treatment, so b and the atoms' spins compare the functionals more fairly. The field gradients weren't tested in that way. Quadrupole couplings of B, Zn, Ga, Ge and In may be somewhat off. Searching 61 defects again, with three times the random moves, found a lower state at 7 of their 183 stable charges (4%).", "definitions": "Couplings are for H = S·A·I, with the state's whole spin S, and include the sign of the isotope's magnetic moment. The isotropic part a is the contact term. The axial part b is half of the dipolar principal value of largest size, so an axial tensor has a + 2b along its axis and a − b across it. At g = 2, 28.0 MHz splits a line by 1 mT. Vzz is the electric field gradient's principal value of largest size, and η is |Vxx − Vyy|/|Vzz|. In the methods other than HSE06, b and Vzz are from the principal values whose axes lie nearest to HSE06's. An atom's spin is the net spin, in electrons, of all the space that is nearer to it than to any other atom, so a vacancy's is shared among its neighbours. The parts by angular momentum are those within its PAW sphere, which misses much of a diffuse orbital and can take in some of a neighbour's. Places are in Å from the defect's middle. They and the axes are in the Cartesian frame of the primitive cell below. A small v is a vacancy.", "structure_in_HSE06": {"in_words": "One Ba lies 0.90 Å from a 7-fold site of Hf, with 9 O at 2.32 to 3.16 Å and 1 N at 2.85 Å. One N lies between the sites, with 2 O at 1.34 to 1.36 Å, 2 Hf at 2.26 to 2.67 Å and 1 Ba at 2.85 Å. A 3-fold site of O is empty, 1.30 Å from the Ba and 3.19 Å from the N. Those two atoms are 2.85 Å apart.", "atoms_as_element_x_y_z_spin": ["Ba -0.50 -0.74 -0.50 0.00", "N -0.16 1.88 0.59 0.62", "O 0.17 1.62 -0.68 0.14", "O -0.02 0.83 1.44 0.14", "O 2.66 -1.60 0.69 0.00", "Hf -1.60 2.21 2.29 0.00", "O -1.95 -1.77 -1.99 0.00", "Hf 2.01 -2.90 -0.93 0.00", "Hf 1.61 -0.45 2.02 0.01", "O -2.31 -1.77 0.88 0.00", "O 0.17 3.30 2.64 0.01", "O 1.00 -1.86 -2.48 0.00", "O 0.75 4.14 -0.10 0.02", "O 0.20 -1.83 2.36 0.00", "O -2.69 1.13 0.78 0.02", "O 0.09 -3.57 -0.96 0.00", "Hf 2.01 2.65 -0.76 0.01", "O -2.17 3.68 0.86 0.00", "O 2.49 1.07 0.65 0.00", "O -2.14 1.01 -2.05 0.00"]}, "spin_on_all_atoms_by_element": {"HSE06": {"Ba": 0.0, "Hf": 0.03, "N": 0.62, "O": 0.35}, "DD-PBE0": {"Ba": 0.0, "Hf": 0.03, "N": 0.62, "O": 0.35}, "r²SCAN": {"Ba": 0.0, "Hf": 0.03, "N": 0.6, "O": 0.36}, "PBEsol": {"Ba": 0.0, "Hf": 0.04, "N": 0.55, "O": 0.4}}, "isotopes": {"¹⁴N": {"I": "1", "γ/2π_MHz/T": 3.078, "Q_barn": 0.02044, "natural_abundance_percent": 99.632, "tests_on_radicals": {"with s-like spin": {"all_electron_a_in_HSE06_MHz": 127, "VASP's_error_percent": {"HSE06": 2, "r²SCAN": 13, "PBEsol": 5}}, "with pure p spin": {"all_electron_a_in_HSE06_MHz": 26.2, "VASP's_error_percent": {"HSE06": 6, "r²SCAN": 67, "PBEsol": 22}}, "VASP's_error_in_b_in_HSE06_percent": 3}}, "¹³⁷Ba": {"I": "3/2", "γ/2π_MHz/T": 4.763, "Q_barn": 0.245, "natural_abundance_percent": 11.232, "tests_on_radicals": {"with s-like spin": {"all_electron_a_in_HSE06_MHz": 1901, "VASP's_error_percent": {"HSE06": 4, "r²SCAN": -5, "PBEsol": 5}}, "VASP's_error_in_b_in_HSE06_percent": 4}}, "¹⁷O": {"I": "5/2", "γ/2π_MHz/T": -5.774, "Q_barn": -0.0256, "natural_abundance_percent": 0.038, "tests_on_radicals": {"with s-like spin": {"all_electron_a_in_HSE06_MHz": -275, "VASP's_error_percent": {"HSE06": 3, "r²SCAN": 15, "PBEsol": 6}}, "with pure p spin": {"all_electron_a_in_HSE06_MHz": -58.8, "VASP's_error_percent": {"HSE06": 5, "r²SCAN": 69, "PBEsol": 19}}, "VASP's_error_in_b_in_HSE06_percent": 2}}, "¹⁷⁷Hf": {"I": "7/2", "γ/2π_MHz/T": 1.728, "Q_barn": 3.37, "natural_abundance_percent": 18.6, "tests_on_radicals": {"with pure d spin": "none", "with s-like spin": {"all_electron_a_in_HSE06_MHz": 511, "VASP's_error_percent": {"HSE06": 10, "r²SCAN": 10, "PBEsol": 12}}, "VASP's_error_in_b_in_HSE06_percent": -7}}}, "about_the_shells": "No symmetry was imposed on the runs. The approximate point group has those of the crystal's operations that keep the nearby atoms within 0.07 Å (0.2 Å in a flexible network, if its bonds match), and the main spins and their couplings within 15%, in HSE06 or on a mesh if one was run. Spins and tensors are averaged over it, since the supercell and its k-point often have less symmetry than the defect. Where they split like nuclei by more than that, the group found is too low. A shell is the nuclei of one element that lie about as far from the defect's middle and whose principal values match within about 5% of the largest, by symmetry or by chance. Its values are their mean, and its place, neighbours and axis are those of one of them. Only the defect's own atoms, those with the most spin and the most strongly coupled are given, and none that lies nearly as close to the defect's image in the next cell. The values are for one frozen structure, whose spin can be gathered on fewer atoms than ESR finds. A real centre that hops or tunnels between like distortions shows their average, and one on another of the host's sites may differ.", "approximate_point_group": "C1", "shells": [{"nucleus": "¹⁴N", "count": 1, "role": "the defect's own and the one with the most spin in HSE06", "place_Å": "-0.16 1.88 0.59", "neighbours": "2 O at 1.34 to 1.36 Å, 2 Hf at 2.26 to 2.67 Å and 1 Ba at 2.85 Å", "spin_on_each_atom": {"HSE06": 0.625, "DD-PBE0": 0.618, "r²SCAN": 0.605, "PBEsol": 0.549}, "spin_in_its_sphere_in_HSE06": {"s": 0.024, "p": 0.457}, "isotropic_a_MHz": {"HSE06": 49.3, "DD-PBE0": 47.2, "r²SCAN": 65.1, "PBEsol": 33.1}, "core's_part_of_a_in_HSE06_MHz": -38.0, "axial_b_MHz": {"HSE06": 39.1, "DD-PBE0": 38.7, "r²SCAN": 38.9, "PBEsol": 33.5}, "principal_values_in_HSE06_MHz": [127, 11.1, 9.48], "axis_of_b_in_HSE06": "0.90 0.39 0.21", "quadrupole_coupling_eQVzz/h_MHz": {"HSE06": 5.19, "DD-PBE0": 5.19, "r²SCAN": 5.21, "PBEsol": 5.04}, "η_in_HSE06": 0.4}, {"nucleus": "¹³⁷Ba", "count": 1, "role": "the defect's own", "place_Å": "-0.50 -0.74 -0.50", "from_the_nearest_atom_with_the_most_spin_Å": 2.85, "neighbours": "9 O at 2.32 to 3.16 Å and 1 N at 2.85 Å", "spin_on_each_atom": {"HSE06": 0.002, "DD-PBE0": 0.002, "r²SCAN": 0.002, "PBEsol": 0.004}, "spin_in_its_sphere_in_HSE06": {"p": 0.001}, "isotropic_a_MHz": {"HSE06": 15.5, "DD-PBE0": 16.1, "r²SCAN": 15.3, "PBEsol": 19.6}, "axial_b_MHz": {"HSE06": 2.3, "DD-PBE0": 2.38, "r²SCAN": 2.21, "PBEsol": 3.28}, "principal_values_in_HSE06_MHz": [20.1, 13.8, 12.5], "axis_of_b_in_HSE06": "0.13 0.93 0.33", "quadrupole_coupling_eQVzz/h_MHz": {"HSE06": 169, "DD-PBE0": 169, "r²SCAN": 171, "PBEsol": 163}, "η_in_HSE06": 0.73}, {"nucleus": "¹⁷O", "count": 1, "place_Å": "0.17 1.62 -0.68", "from_the_nearest_atom_with_the_most_spin_Å": 1.34, "neighbours": "1 N at 1.34 Å, 2 Hf at 2.11 to 2.53 Å and 1 Ba at 2.46 Å", "spin_on_each_atom": {"HSE06": 0.139, "DD-PBE0": 0.14, "r²SCAN": 0.14, "PBEsol": 0.147}, "spin_in_its_sphere_in_HSE06": {"s": 0.002, "p": 0.104}, "isotropic_a_MHz": {"HSE06": -13.6, "DD-PBE0": -12.6, "r²SCAN": -22.7, "PBEsol": -5.4}, "core's_part_of_a_in_HSE06_MHz": 19.6, "axial_b_MHz": {"HSE06": -26.4, "DD-PBE0": -26.4, "r²SCAN": -26.1, "PBEsol": -25.7}, "principal_values_in_HSE06_MHz": [-66.5, 14.0, 11.5], "axis_of_b_in_HSE06": "0.83 0.42 0.37", "quadrupole_coupling_eQVzz/h_MHz": {"HSE06": -12.6, "DD-PBE0": -12.6, "r²SCAN": -12.5, "PBEsol": -11.7}, "η_in_HSE06": 0.44}, {"nucleus": "¹⁷O", "count": 1, "place_Å": "-0.02 0.83 1.44", "from_the_nearest_atom_with_the_most_spin_Å": 1.36, "neighbours": "1 N at 1.36 Å, 2 Hf at 2.15 to 2.27 Å and 1 Ba at 2.54 Å", "spin_on_each_atom": {"HSE06": 0.138, "DD-PBE0": 0.139, "r²SCAN": 0.14, "PBEsol": 0.148}, "spin_in_its_sphere_in_HSE06": {"s": 0.002, "p": 0.102}, "isotropic_a_MHz": {"HSE06": -14.9, "DD-PBE0": -13.7, "r²SCAN": -22.8, "PBEsol": -5.56}, "core's_part_of_a_in_HSE06_MHz": 19.2, "axial_b_MHz": {"HSE06": -25.8, "DD-PBE0": -25.8, "r²SCAN": -25.4, "PBEsol": -25.3}, "principal_values_in_HSE06_MHz": [-66.4, 12.6, 9.2], "axis_of_b_in_HSE06": "0.86 0.46 0.24", "quadrupole_coupling_eQVzz/h_MHz": {"HSE06": -11.4, "DD-PBE0": -11.3, "r²SCAN": -11.2, "PBEsol": -10.4}, "η_in_HSE06": 0.23}, {"nucleus": "¹⁷O", "count": 1, "place_Å": "0.75 4.14 -0.10", "from_the_nearest_atom_with_the_most_spin_Å": 2.53, "neighbours": "3 Hf at 2.06 to 2.10 Å", "spin_on_each_atom": {"HSE06": 0.024, "DD-PBE0": 0.024, "r²SCAN": 0.026, "PBEsol": 0.031}, "spin_in_its_sphere_in_HSE06": {"s": 0.001, "p": 0.02}, "isotropic_a_MHz": {"HSE06": -6.15, "DD-PBE0": -6.0, "r²SCAN": -7.36, "PBEsol": -5.2}, "core's_part_of_a_in_HSE06_MHz": 3.37, "axial_b_MHz": {"HSE06": -4.37, "DD-PBE0": -4.43, "r²SCAN": -4.81, "PBEsol": -5.04}, "principal_values_in_HSE06_MHz": [-14.9, -1.89, -1.66], "axis_of_b_in_HSE06": "0.16 0.83 -0.54", "quadrupole_coupling_eQVzz/h_MHz": {"HSE06": -1.15, "DD-PBE0": -1.11, "r²SCAN": -0.99, "PBEsol": -0.89}, "η_in_HSE06": 0.58}, {"nucleus": "¹⁷⁷Hf", "count": 1, "place_Å": "2.01 2.65 -0.76", "from_the_nearest_atom_with_the_most_spin_Å": 2.67, "neighbours": "7 O at 2.06 to 2.23 Å and 1 N at 2.67 Å", "spin_on_each_atom": {"HSE06": 0.013, "DD-PBE0": 0.013, "r²SCAN": 0.015, "PBEsol": 0.02}, "spin_in_its_sphere_in_HSE06": {"p": 0.001, "d": 0.012}, "isotropic_a_MHz": {"HSE06": 9.53, "DD-PBE0": 10.2, "r²SCAN": 10.5, "PBEsol": 14.9}, "axial_b_MHz": {"HSE06": 2.17, "DD-PBE0": 2.2, "r²SCAN": 2.1, "PBEsol": 2.38}, "principal_values_in_HSE06_MHz": [13.9, 7.7, 7.0], "axis_of_b_in_HSE06": "0.63 0.52 0.58"}, {"nucleus": "¹⁷⁷Hf", "count": 1, "place_Å": "1.61 -0.45 2.02", "from_the_nearest_atom_with_the_most_spin_Å": 3.26, "neighbours": "6 O at 2.00 to 2.22 Å", "spin_on_each_atom": {"HSE06": 0.006, "DD-PBE0": 0.006, "r²SCAN": 0.007, "PBEsol": 0.008}, "spin_in_its_sphere_in_HSE06": {"p": 0.001, "d": 0.005}, "isotropic_a_MHz": {"HSE06": 6.32, "DD-PBE0": 6.38, "r²SCAN": 5.77, "PBEsol": 5.53}, "axial_b_MHz": {"HSE06": 1.28, "DD-PBE0": 1.31, "r²SCAN": 1.28, "PBEsol": 1.49}, "principal_values_in_HSE06_MHz": [8.88, 5.17, 4.9], "axis_of_b_in_HSE06": "-0.61 0.77 -0.18"}, {"nucleus": "¹⁷O", "count": 1, "place_Å": "-2.69 1.13 0.78", "from_the_nearest_atom_with_the_most_spin_Å": 2.65, "neighbours": "3 Hf at 2.10 to 2.16 Å", "spin_on_each_atom": {"HSE06": 0.015, "DD-PBE0": 0.016, "r²SCAN": 0.018, "PBEsol": 0.02}, "spin_in_its_sphere_in_HSE06": {"p": 0.012}, "isotropic_a_MHz": {"HSE06": -3.13, "DD-PBE0": -3.0, "r²SCAN": -4.15, "PBEsol": -2.29}, "core's_part_of_a_in_HSE06_MHz": 2.02, "axial_b_MHz": {"HSE06": -2.83, "DD-PBE0": -2.84, "r²SCAN": -3.13, "PBEsol": -3.14}, "principal_values_in_HSE06_MHz": [-8.78, -0.41, -0.2], "axis_of_b_in_HSE06": "0.82 0.39 -0.43", "quadrupole_coupling_eQVzz/h_MHz": {"HSE06": 1.2, "DD-PBE0": 1.16, "r²SCAN": 1.04, "PBEsol": 0.96}, "η_in_HSE06": 0.58}], "agreement_between_methods": {"about": "Each is against HSE06. The overlap is 1 − Σ|s − s′|/Σ(|s| + |s′|) over all atoms, and is 1 where their spins are the same. The counts and the mean are over the shells above that have a principal value of 5 MHz or more in HSE06, and the mean is of the changes' sizes, in the principal value whose axis lies nearest to that of HSE06's largest. DD-PBE0 has nearly HSE06's share of exact exchange in this host, so their agreement is little test.", "DD-PBE0": {"overlap_of_the_atoms'_spins": 0.99, "shells_with_the_same_sign_of_a": "8 of 8", "same_strongest_shell": true, "mean_change_in_the_largest_principal_value_percent": 2}, "r²SCAN": {"overlap_of_the_atoms'_spins": 0.98, "shells_with_the_same_sign_of_a": "8 of 8", "same_strongest_shell": true, "mean_change_in_the_largest_principal_value_percent": 10}, "PBEsol": {"overlap_of_the_atoms'_spins": 0.92, "shells_with_the_same_sign_of_a": "8 of 8", "same_strongest_shell": true, "mean_change_in_the_largest_principal_value_percent": 17}}, "host_crystal": {"space_group": "P2_1/c", "primitive_cell_Å": ["5.1136 0.0000 -0.0068", "0.0000 5.1816 0.0000", "-0.8647 0.0000 5.2237"], "supercell_matrix": [[-1, 2, -1], [1, 2, 1], [2, -1, -1]], "nearest_image_Å": 12.4}, "run_times": ["a rough start in PBEsol or PBEsol+U, an HSE06 relaxation, and the couplings in HSE06 and then in the three other methods, in VASP (144 atoms): 7,116 s on 16 vCPUs (AMD EPYC)."]}